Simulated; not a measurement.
{"formula": "Ba2HfSe4", "space_group": "I4/mmm", "property": "electronic permittivity and Born charges", "method": {"name": "HSE06 perturbation theory, with the ions held, on the structure from r²SCAN+rVV10", "program": "dft", "known_error": "In our tests of HSE06 on 19 crystals without moments, the electronic permittivity was typically 2% from the measured one, and at worst 35% too low."}, "notes": ["The indices and the reflectance, at normal incidence, hold well below the gap and above the vibrations, and the polarisability is by Clausius and Mossotti's relation. A single permittivity is a mean over directions, and the single index and the reflectance follow from the mean electronic permittivity. The principal indices are listed lowest first, and the birefringence is their spread.", "Tensors have x along a and y in the plane of a and b, and a Born tensor is that of the atom at its site's listed position, with a row for each direction of the field. An element's sites are numbered in the structure's order.", "The structure's stability wasn't tested in HSE06.", "The values leave out spin–orbit coupling."], "caution": "Some of these results are doubtful; see the notes after them.", "structure": {"cell": {"a": 5.135, "c": 16.347}, "sites": [["Ba", "4e", 0, 0, 0.3585], ["Hf", "2a", 0, 0, 0], ["Se", "4c", 0, 0.5, 0], ["Se", "4e", 0, 0, 0.1643]], "relaxed_in": "r²SCAN+rVV10", "starting_structure": "a calculated one from the Alexandria database"}, "values": {"electronic_permittivity": 6.81, "refractive_index": 2.61, "principal_refractive_indices": [2.51, 2.658, 2.658], "birefringence": 0.148, "reflectance_below_the_gap": 0.199, "electronic_polarisability_Å3_per_formula_unit": 33.9, "electronic_permittivity_tensor": [[7.07, 0, 0], [0, 7.07, 0], [0, 0, 6.3]], "born_charges_e": [{"site": "Ba", "mean": 2.76, "tensor": [[2.62, 0, 0], [0, 2.62, 0], [0, 0, 3.03]]}, {"site": "Hf", "mean": 6.92, "tensor": [[7.78, 0, 0], [0, 7.78, 0], [0, 0, 5.2]]}, {"site": "Se1", "mean": -3.29, "tensor": [[-2.3, 0, 0], [0, -6.06, 0], [0, 0, -1.52]]}, {"site": "Se2", "mean": -2.93, "tensor": [[-2.34, 0, 0], [0, -2.34, 0], [0, 0, -4.1]]}]}, "ground_state": {"method": "r²SCAN+rVV10", "program": "dft", "energy_above_hull_meV_per_atom": 40, "magnetic_order": "none"}, "notes_on_the_results": {"notes": ["Those differ slightly, which adds to the error of any difference between the runs, and can by itself fail a check.", "The field's first k-mesh was too coarse, so HSE06's response is from a finer one.", "Where the gap without exact exchange is narrow or closed, as it is here, HSE06's electronic permittivity can be far off.", "The remaining notes are on the crystal's structure and ground state.", "At its size, the gap in r²SCAN+rVV10 is typically 20 to 40% too narrow, by our tests, and can be under half the real one."]}, "run_times": {"this_property": ["HSE06 single point (7 atoms, 36 k-points): 11 s on 16 vCPUs (Intel Xeon).", "HSE06 DFPT permittivity and Born charges with their ground state (7 atoms, 36 k-points): 11 min on 16 vCPUs (Intel Xeon).", "r²SCAN DFPT permittivity and Born charges with their ground state (7 atoms, 36 k-points): 94 s on 4 vCPUs (Intel Xeon).", "r²SCAN DFPT permittivity and Born charges with their ground state (7 atoms, 100 k-points, 600-point k-mesh for the density and further k-points of its own for the field's response): 49 s on 16 vCPUs (AMD EPYC).", "HSE06 DFPT permittivity and Born charges with their ground state (7 atoms, 147 k-points, further k-points of its own for the field's response): 3.6 min on 32 vCPUs (Intel Xeon).", "Together these used 5.2 vCPU-hours."]}}